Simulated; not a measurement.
{"formula": "Sr2Mg2Cu", "space_group": "C2/c", "property": "Bader charges", "method": {"name": "r²SCAN, with Bader's analysis of the density", "program": "our DFT code", "known_error": "In our tests on over 100 crystals, our DFT code's and VASP's mean charges of an element differed by 0.01 e in the median, and by about 0.3 e at most, in perchlorates, where our DFT code's match a calculation with all the electrons."}, "notes": ["A Bader charge is not an oxidation state: in a salt it's usually smaller, and in an alloy it also counts how the atoms share the space.", "Our own script averages the atoms' charges, and gives any maximum of the density on a bond between two like atoms of a non-metal or metalloid to those atoms.", "Electrons between the atoms, as in an electride, count as an atom's unless the density has a maximum there."], "values": {"mean_charges_e": {"Sr": 1.17, "Mg": 0.1, "Cu": -2.54}, "mean_basin_volumes_Å3": {"Sr": 25.0, "Mg": 27.4, "Cu": 47.7}}, "structure": {"cell": {"a": 12.15, "b": 6.908, "c": 7.659, "beta": 108.24}, "sites": [["Sr", "8f", 0.156, 0.085, 0.1363], ["Mg", "8f", 0.0941, 0.3982, 0.4622], ["Cu", "4e", 0, 0.7072, 0.25]], "relaxed_in": "r²SCAN", "starting_structure": "a calculated one from the Alexandria database"}, "ground_state": {"method": "r²SCAN", "program": "our DFT code", "energy_above_hull_meV_per_atom": 102, "magnetic_order": "none"}, "run_times": {"this_property": ["Our DFT code, r²SCAN single point with Bader charges (10 atoms, 288 k-points): 17 s on 16 vCPUs (AMD EPYC)."]}}